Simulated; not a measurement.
{"fragment": "SiCl2N(C(CH3)(NCH(CH3)2))(CH(CH3)2)", "formula": "SiC8H17N2Cl2", "face": "NiSi(111)", "about": "Part of a network of reactions for the thermal atomic layer deposition of NiSi on itself. The slab was cut from the crystal at rev-vdW-DF2's lattice (a = 5.156, b = 3.364, c = 5.600 Å), and is 8.2 Å thick, with its lowest 57% of atoms held and Ni and Si outermost. In rev-vdW-DF2 it had the lowest surface energy, by only 1 to 3%, of 39 endings of 9 low-index faces that aren't polar, each in its smallest cell, at chemical potentials midway between those of the film's equilibria with its two neighbouring solids. In rev-vdW-DF2's tests of this slab with Cl, CO and an adatom, a finer k-mesh than the energies' moved an energy of adsorption by up to 0.01 eV (0.8%), a wider cell (where the site was the same) by 0.009 eV (0.7%), and more held layers by 0.03 eV (2.3%), where the percentages are of those energies' mean size.", "method": "Plane-wave PAW DFT. rev-vdW-DF2 made the structures and vibrations, from starts that learned potentials proposed, and r²SCAN+rVV10, optB88-vdW and RPBE are single points on those structures. optB88-vdW is close kin to rev-vdW-DF2, so their agreement shows little, and RPBE has no dispersion, so it binds large fragments too weakly. A star marks what is adsorbed. Each fragment is alone in its cell on a clean face, where a film that grows is crowded and rough. Energies are electronic, with no zero-point energy unless they say so. The slab is Ni56Si64, with its lowest 68 atoms held, in a cell of 1.54 nm² by 27.5 Å, with a dipole correction. Its k-mesh is 2×2 shifted for structures and 3×3 shifted for energies, which are extrapolated from a Gaussian smearing of 0.2 eV. Each energy had a search for lower electronic states. rev-vdW-DF2's also tested for a magnet, and the other methods have spin only where it found one. Free molecules and solids were relaxed in rev-vdW-DF2 too, in cells and meshes of their own, and each method has one cutoff for them and the slab. Atoms count as bonded within 1.22 times the sum of their covalent radii plus 0.1 Å, and hollows of different stacking aren't told apart. Wavenumbers are with the slab held still, so by the reduced mass the stretch of a bond to one of its atoms is too low, by up to about half where that atom is much the lighter.", "search": "The learned potential PET-MAD relaxed 112 starts, which were made by docking it at random sites. It then tried 96 changes to the lowest. Another learned potential relaxed 144 more starts. DFT relaxed 4 of the proposed structures.", "known_errors": ["Against 9 binding energies of H, O and small molecules on Ru, Rh and Ir, derived from measurements, the mean absolute error was 0.33 eV (29% of the mean size) in rev-vdW-DF2, 0.49 (43%) in r²SCAN+rVV10, 0.33 (29%) in optB88-vdW and 0.29 (25%) in RPBE. In rev-vdW-DF2, all of them were too strong. RPBE's error is mostly that of NH₃ and two alkanes, which it binds too weakly or not at all. In rev-vdW-DF2, 7 differences between them of over 0.2 eV (0.61 on average) were 25% off, and 100% had the right sign. So rev-vdW-DF2 missed our pass mark (0.2 eV and 25%, with differences under 50% off and 85% right in sign). Trends between faces are barely tested. No measured case had a halogen, a precursor or a large ligand, or was on Mo or a compound.", "A random 75 early fragments were searched again, about three times as hard and from another seed. In rev-vdW-DF2 that found a state over 0.1 eV lower (3% of a mean formation energy) in 6 of them, by at most 0.8 eV. The larger ones among them had had about 50 to 65 starts on PET-MAD, where later ones have 112."], "first_starts_that_became_something_else_on_PET-MAD": {"SiClN(C(CH3)(NCH(CH3)2))(CH(CH3)2)* + Cl*": 19, "[CH3][CH]([CH3])[N]1[C]2([CH3])[N]([CH]([CH3])[CH3])[Si]12[Cl]* + Cl*": 11, "[CH3][CH]([CH3])[N]1[C]2([CH3])[N]([CH]([CH3])[CH3])[Si]12([Cl])[Cl]*": 8, "CH3CH(CH3)NCCH3* + SiCl2NCH(CH3)2*": 3, "others": 7}, "formation_energy_eV": {"reaction": "8 CH4(g) + 2 NH3(g) + SiH4(g) + 2 HCl(g) → SiCl2N(C(CH3)(NCH(CH3)2))(CH(CH3)2)* + 13.5 H2(g)", "rev-vdW-DF2": 2.56, "r²SCAN+rVV10": 3.23, "optB88-vdW": 2.3, "RPBE": 6.87, "range": "4.57 eV, 122% of their mean size (0.93 eV without RPBE)", "signs": "agree"}, "in_rev-vdW-DF2": {"bonded": "N to 1 Si; Si to 1 Ni", "bonds_to_the_slab_Å": {"N6–Si(s)": [1.9], "Si28–Ni(s)": [2.2]}, "own_bonds_Å": {"C1–C5": 1.5, "C5–N6": 1.34, "N6–C7": 1.5, "C7–C9": 1.53, "C7–C13": 1.54, "C5–N17": 1.35, "N17–C18": 1.5, "C18–C20": 1.53, "C18–C24": 1.53, "N17–Si28": 1.86, "Si28–Cl29": 2.12, "Si28–Cl30": 2.13}, "bader_charge_e": -0.35, "bader_charges_e": {"C1": 0.02, "C5": 1.0, "N6": -1.36, "C7": 0.29, "C9": 0.02, "C13": 0.01, "N17": -1.37, "C18": 0.32, "C20": 0.01, "C24": 0.02, "Si28": 1.98, "Cl29": -0.75, "Cl30": -0.73}, "work_function_eV": {"clean": 4.92, "with_it": 3.97}, "d_band_centre_of_the_bonded_atoms_when_clean_eV": -2.01, "largest_move_of_a_slab_atom_Å": 0.22, "poses_and_their_eV_above_it_on_the_structures_mesh": [["N to 1 Si; Si to 1 Ni", 0.0], ["N to 1 Si; Si to 1 Ni", 0.02], ["C to 1 Si; N to 1 Si; Si to 1 Si", 0.4]], "structure_Å": "C1 0.00 0.00 4.22; H2 -0.63 0.83 4.53; H3 1.00 0.41 4.02; H4 0.06 -0.70 5.06; C5 -0.56 -0.65 2.98; N6 -1.06 0.11 2.00; C7 -1.52 1.52 2.26; H8 -1.84 1.85 1.26; C9 -2.78 1.57 3.13; H10 -2.60 1.26 4.17; H11 -3.57 0.92 2.72; H12 -3.15 2.60 3.13; C13 -0.45 2.53 2.70; H14 -0.38 2.65 3.79; H15 -0.72 3.51 2.29; H16 0.55 2.27 2.31; N17 -0.55 -2.00 2.87; C18 0.41 -2.75 3.74; H19 1.17 -2.02 4.03; C20 1.17 -3.82 2.96; H21 1.95 -4.25 3.60; H22 0.52 -4.63 2.60; H23 1.67 -3.36 2.09; C24 -0.22 -3.30 5.03; H25 -0.83 -2.54 5.55; H26 -0.87 -4.16 4.83; H27 0.58 -3.63 5.71; Si28 -2.07 -2.68 2.05; Cl29 -3.56 -1.96 3.37; Cl30 -2.05 -4.73 2.61; Si(s) -1.06 -0.42 0.17; Ni(s) -2.31 -2.39 -0.12"}, "run_times": ["a search for a fragment's poses with the learned potential PET-MAD (150 atoms): 1,570 s on 16 vCPUs (AMD EPYC).", "relaxations with a learned potential, and not DFT (150 atoms): 36 s on one shared H100.", "rev-vdW-DF2 relaxation of a slab, 5 runs (120 to 150 atoms): 55 to 1,026 s each on 16 vCPUs (AMD EPYC, Intel Xeon).", "rev-vdW-DF2 single point on a slab, with a search for lower electronic states, 3 runs (120 to 150 atoms): 36 to 1,234 s each on 16 vCPUs (AMD EPYC, Intel Xeon).", "r²SCAN+rVV10 single point on a slab, with a search for lower electronic states, 2 runs (120 to 150 atoms): 214 to 999 s each on 16 vCPUs (AMD EPYC).", "optB88-vdW single point on a slab, with a search for lower electronic states, 2 runs (120 to 150 atoms): 69 to 334 s each on 16 vCPUs (AMD EPYC, Intel Xeon).", "RPBE single point on a slab, with a search for lower electronic states, 2 runs (120 to 150 atoms): 54 to 91 s each on 16 vCPUs (AMD EPYC).", "rev-vdW-DF2 force constants of an adsorbate by finite differences in the DFT code, 5 runs (150 atoms): 1,238 to 4,289 s each on 16 vCPUs (AMD EPYC, Intel Xeon)."]}